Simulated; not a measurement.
{"formula": "K2MgCl4", "space_group": "I4/mmm", "property": "surface energy and band edges", "of": {"face": "(1 0 1)", "termination": "half a plane of Cl, with K at 0.66 Å beneath it as cut"}, "method": {"name": "r²SCAN+rVV10 on a slab, with HSE06 for the band edges that are marked so", "program": "our DFT code", "known_error": "In our tests on ten faces, ionisation energies were on average 0.4 eV off in HSE06 and 0.8 in r²SCAN, and up to 1.1 and 1.7 too low (MgO), and seven faces' affinities 0.3 and 0.4 eV off on average, and up to 0.9 and 1.2; the surface energy is untested."}, "notes": ["The band edges are the crystal's own, and leave out the face's states in the gap.", "The cut leaves half of one plane on each side, and a face that ends in a whole plane can have very different values.", "The cut breaks 20.1 K–Cl (3.29 to 3.48 Å) and 2.5 Mg–Cl (2.45 Å) bonds per nm², for the two new faces together.", "The slab is bare and stoichiometric. A learned potential (PET-OMat) chose its cut and starting positions, from which r²SCAN+rVV10 relaxed it, with its middle held. A reconstruction may have been missed.", "The remaining notes are on the crystal's structure and ground state.", "The gap of a halide in r²SCAN+rVV10 is typically 25 to 35% too narrow, by our tests."], "caution": "Some of these results are doubtful; see the notes after them.", "values": {"surface_energy_J_per_m2": 0.34, "ionisation_energy_eV": 6.9, "electron_affinity_eV": 1.21, "ionisation_energy_hse06_eV": 7.47, "electron_affinity_hse06_eV": 1.09, "gap_at_face_eV": 5.47, "filled_surface_states_above_valence_top_eV": 0.12, "empty_surface_states_below_conduction_bottom_eV": 0.1, "tensile_surface_stress_averaged_over_directions_N_per_m": 0.0, "outer_atoms_move_out_from_slab_middle_A": {"Cl": 0.1}}, "structure": {"cell": {"a": 4.896, "c": 15.502}, "sites": [["K", "4e", 0, 0, 0.3583], ["Mg", "2a", 0, 0, 0], ["Cl", "4c", 0, 0.5, 0], ["Cl", "4e", 0, 0, 0.1612]], "relaxed_in": "r²SCAN+rVV10", "starting_structure": "a calculated one from the Materials Project", "slab": {"atoms": 70, "thickness_A": 23.3, "surface_cell": {"a": 8.49, "b": 9.79, "gamma": 73.2}}}, "ground_state": {"method": "r²SCAN+rVV10", "program": "our DFT code", "energy_above_hull_meV_per_atom": 14, "magnetic_order": "none"}, "notes_on_the_results": {"notes": ["The lowest of the face's empty states lies only 1.31 eV under the vacuum level, and so may reach well outside the face.", "The remaining notes are on the crystal's structure and ground state.", "Only estimates put some other structures of this formula higher, so one may still be lower. They rest partly on a stored DFT result in ABINIT's r²SCAN, shifted by a fit to the scale of our DFT code's r²SCAN+rVV10, and partly on a structure that a learned potential relaxed, and DFT didn't."]}, "run_times": {"this_property": ["The learned potential PET-OMat, first guess at the structure, which DFT may not use (7 atoms): 7 s on 4 vCPUs (Intel Xeon).", "The learned potential PET-OMat, screening and relaxations of candidate slabs, 3 runs (at most 128 atoms): from 89 s (1 face) to 6.6 min (14 faces) on 16 vCPUs (AMD EPYC), summing to 9.6 min.", "Our DFT code, r²SCAN+rVV10 relaxation in a fixed cell (14 atoms, 16 k-points, cell with vacuum, 5 steps): 24 s on 4 vCPUs (Intel Xeon).", "Our DFT code, r²SCAN+rVV10 relaxation in a fixed cell, 6 runs (cell with vacuum): from 5 s (21 atoms, 16 k-points, 3 steps) to 74 s (84 atoms, 4 k-points, 6 steps) on 16 vCPUs, summing to 3.7 min.", "Our DFT code, r²SCAN+rVV10 single point, 6 runs: from 9 s (7 atoms, 100 k-points) to 19 s (21 atoms, 25 k-points, cell with vacuum) on 4 vCPUs (Intel Xeon), summing to 81 s.", "Our DFT code, r²SCAN+rVV10 single point, 6 runs (cell with vacuum): from 20 s (70 atoms, 9 k-points) to 54 s (84 atoms, 6 k-points) on 16 vCPUs, summing to 3.8 min.", "Our DFT code, r²SCAN+rVV10 single point with band energies, 3 runs (cell with vacuum): from 9 s (21 atoms, 25 k-points, bands at 17 k-points) to 56 s (84 atoms, 6 k-points, bands at 14 k-points) on 16 vCPUs, summing to 2.0 min.", "Our DFT code, r²SCAN+rVV10 single point with band energies, 2 runs (7 atoms, bands at 1 k-point): 6 s (32 k-points) and 8 s (75 k-points) on 4 vCPUs (Intel Xeon).", "Our DFT code, HSE06 single point with band energies (7 atoms, 32 k-points, bands at 1 k-point): 8 s on 16 vCPUs (Intel Xeon).", "Our DFT code, HSE06 single point, 2 runs (cell with vacuum): 6 s (14 atoms, 9 k-points) and 1.8 min (42 atoms, 4 k-points) on 16 vCPUs.", "Together these used 5.8 vCPU-hours.", "These runs were for 4 cuts of its faces together."]}}